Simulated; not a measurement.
{"formula": "CaAgSeF", "space_group": "P4/nmm", "property": "refractive index and optical absorption", "method": {"name": "r²SCAN by independent particles, moved to HSE06's gap, without excitons, local fields, phonons or spin–orbit coupling", "program": "dft", "known_error": "In our tests on 54 crystals with direct gaps over 1.2 eV, it missed the refractive index measured below the gap by 3% on average, while Abbe numbers were about a quarter too high, and absorption near the edge was often only half the measured."}, "notes": ["The onsets share the error of HSE06's gap. In our tests on 80 compounds of Cu or Ag, HSE06 missed the measured gap by 0.35 eV on average, and was usually too narrow.", "The remaining notes are on the crystal's structure and ground state.", "r²SCAN puts Cu's and Ag's filled d levels too high, so such a compound's gap is typically 0.6 to 1.1 eV too narrow, and can close."], "caution": "Some of these results are doubtful; see the notes after them.", "values": {"refractive_index_at_long_wavelengths": 2.38, "electronic_permittivity": 5.65, "refractive_index_at_589_nm": 2.65, "refractive_index_at_589_nm_by_polarisation": {"across c": 2.7, "along c": 2.55}, "birefringence_at_long_wavelengths": 0.016, "birefringence_at_589_nm": 0.153, "abbe_number": null, "onset_of_direct_absorption_at_1_per_μm_eV": 2.08, "onset_above_band_gap_eV": 0.03, "onset_of_direct_absorption_at_10_per_μm_eV": 3.41, "direct_absorption_at_589_nm_per_μm": 1.4, "efficiency_of_an_ideal_solar_cell_0.5_μm_thick_by_direct_absorption_percent": 20.3}, "structure": {"origin_choice": 2, "cell": {"a": 3.991, "c": 9.229}, "sites": [["Ag", "2a", 0.75, 0.25, 0], ["Ca", "2c", 0.25, 0.25, 0.3624], ["Se", "2c", 0.25, 0.25, 0.7899], ["F", "2b", 0.75, 0.25, 0.5]], "relaxed_in": "r²SCAN", "starting_structure": "a calculated one, made by putting other elements into a structure from the Materials Project or the Crystallography Open Database and relaxing it with the learned potential PET-OMat"}, "ground_state": {"method": "r²SCAN", "program": "dft", "energy_above_hull_meV_per_atom": 21, "magnetic_order": "none"}, "notes_on_the_results": {"notes": ["Every transition is moved up by 0.49 eV, which makes the least direct gap 2.05 eV, as in HSE06. That is also its band gap.", "The transition across r²SCAN's least direct gap, at Γ, is allowed: its Kane energy 2|p|²/m is 2.54 eV, as a mean over polarisations (3.8 across c and 0.00 along c). That is summed over the 2 transitions within about 0.03 eV of the lowest.", "Some polarisation reaches 1 per μm at 2.07 eV, and at 3.20 eV all of them do, a spread of 1.14 eV. By axis, it is first reached at 2.07 eV across c and 3.20 eV along c.", "Up to 9 eV, the mean ε₂, smoothed, has peaks of 10 at 5.4 eV, 7.9 at 6.1 eV and 5.7 at 7.5 eV.", "Light of 589 nm lies above the direct gap, so the index there is the real part of a complex one, which we haven't tested and which can change fast with the wavelength. The mean index rises by 0.1160 from 656 to 486 nm, for an Abbe number of 14.2, which doesn't count, since the crystal absorbs at or near those wavelengths.", "Sunlight (AM1.5G) offers 13.4 mA/cm² above the band gap of 2.05 eV, of which a film 500 nm thick on a mirror, with no reflection at its front, absorbs 12.6. With only the radiative loss of a perfect absorber with that gap, a film's efficiency would be 20.3%.", "Spin–orbit coupling, which is left out, narrows the band gap by 0.09 eV, and may move the onsets by as much."]}, "run_times": {"this_property": ["HSE06 single point (8 atoms, 64 k-points): 12 s on 16 vCPUs (AMD EPYC).", "r²SCAN single point with independent-particle optics, 2 runs (8 atoms, 100 k-points): 9 s (1 k-point for the optics, 24 empty bands) and 89 s (40 empty bands) on 4 vCPUs (AMD EPYC).", "Together these used 9.7 vCPU-minutes."]}}